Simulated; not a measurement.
{"formula": "Zr0.743Ce0.257O2", "space_group": "Fm-3m", "property": "random alloy", "of": {"alloy": "Zr1-xCexO2", "x": 0.257}, "method": {"name": "r²SCAN on a special quasirandom cell of 105 atoms, at 0 K and without the entropy of mixing; the gap is HSE06's without spin–orbit coupling, self-consistent on one k-point, plus what a dense mesh adds in the end members, and with degenerate band edges averaged", "program": "The DFT code, and icet 4.0 for the arrangement", "known_error": "In our three tests on gaps that end in an empty f level, HSE06 without spin–orbit coupling lay 0 to 1.1 eV above the measured optical gap."}, "notes": ["Those differ slightly, which adds to the error of any difference between the runs, and can by itself fail a check.", "The distances are means over each shared site's 8 nearest atoms.", "The formation energy is relative to fcc Ce, ω-Zr (lower in r²SCAN than its usual form) and O₂ molecules.", "Our list of phases has no other structure of this formula, so none was compared."], "structure": {"cell": {"a": 5.22}, "sites": [[{"Zr": 0.743, "Ce": 0.257}, "4a", 0, 0, 0], ["O", "8c", 0.25, 0.25, 0.25]], "relaxed_in": "r²SCAN", "starting_structure": "one between the relaxed ZrO2 and CeO2, both begun in the structure of ZrO2, which is a measured one from the Crystallography Open Database"}, "values": {"band_gap_eV": 3.67, "band_gap_with_spin_orbit_eV": 3.54, "gap_type": null, "bowing_at_this_x_eV": null, "end_members_gaps_in_this_structure_eV": {"ZrO2": 4.98, "CeO2": 3.52}, "mixing_energy_meV_per_atom": 17.9, "interaction_parameter_eV_per_shared_site": 0.281, "formation_energy_eV_per_atom": -3.676, "density_g_per_cm3": 6.34, "volume_Å3_per_atom": 11.85, "volume_above_vegards_law_percent": 2.4, "mean_nearest_neighbour_distances_Å": {"Zr–O": 2.25, "Ce–O": 2.34}}, "ground_state": {"method": "r²SCAN", "program": "dft", "energy_above_hull_meV_per_atom": 60}, "notes_on_the_results": {"notes": ["The valence top has only 4% of its weight at W and the conduction bottom has only 6% of its weight at L, unlike an end member's, so the gap counts as neither direct nor indirect. It may be narrower in a larger cell.", "The gap with spin–orbit coupling is HSE06's, less the 0.13 eV that the coupling takes from r²SCAN's gap in this cell.", "The bowing has no value, since a band edge is unlike the end members'. Taken as they stand, the gaps would give 9.42 eV.", "That figure is of the gap from W to L, which is 5.88 eV in ZrO2 and 4.26 in CeO2.", "By a learned potential, ZrO2 would distort in this structure and gain 6 meV per atom. Its energy and volume leave that out, while the alloy's cell was free to distort, so the mixing energy may be too low, and the departure from Vegard's law may be the distortion's.", "Among measured and predicted phases the hull is of ZrO2 (P2_1/c) and CeO2 (Fm-3m), and lies 42 meV per atom below the end members in this structure, from which the mixing energy is taken.", "The structure is the supercell's average, in ZrO2's symmetry, and the atoms lie up to 0.50 Å from its sites. A learned potential took the relaxation's first steps, and DFT finished it."]}, "run_times": {"this_property": ["r²SCAN single point, 3 runs (3 atoms): from 3 s (7×7×7 k-mesh, spin-polarised) to 5 s (280 k-points) on 4 vCPUs, summing to 12 s.", "r²SCAN relaxation (3 atoms, 7×7×7 k-mesh, 5 steps): 4 s on 4 vCPUs (Intel Xeon).", "r²SCAN single point with band energies, 3 runs (3 atoms): from 3 s (7×7×7 k-mesh, bands at 5 k-points) to 4 s (35 k-points, bands at 7 k-points) on 4 vCPUs, summing to 11 s.", "The learned potential PET-MAD, first guess at the structure, which DFT may not use (3 atoms): 9 s on 4 vCPUs (Intel Xeon).", "r²SCAN single point, 3 runs (3 atoms): from 4 s (6×6×6 k-mesh, spin-polarised) to 6 s (280 k-points) on 4 vCPUs (AMD EPYC), summing to 14 s.", "r²SCAN relaxation (3 atoms, 6×6×6 k-mesh, 4 steps): 6 s on 4 vCPUs (AMD EPYC).", "r²SCAN relaxation (105 atoms, 2×2×2 k-mesh, 8 steps): 9.1 min on 16 vCPUs (AMD EPYC).", "r²SCAN single point with band energies, 3 runs (3 atoms): from 2 s (6×6×6 k-mesh, bands at 69 k-points) to 3 s (35 k-points, bands at 7 k-points) on 4 vCPUs (AMD EPYC), summing to 7 s.", "r²SCAN single point with band energies (105 atoms, 1 k-point, bands at 47 k-points): 22 min on 16 vCPUs (AMD EPYC).", "The learned potential PET-MAD, relaxations of the shaken end members, with the choice of their supercell (105 atoms): 72 s on 4 vCPUs (Intel Xeon).", "HSE06 single point with band energies, 2 runs (3 atoms, bands at 7 k-points): 5 s (35 k-points) and 6 s (6×6×6 k-mesh) on 16 vCPUs (AMD EPYC).", "HSE06 single point with band energies, 2 runs (3 atoms, bands at 7 k-points): 17 s (35 k-points) and 23 s (6×6×6 k-mesh) on 16 vCPUs (AMD EPYC).", "icet and the learned potential PET-MAD, search for a special quasirandom structure, and its relaxation to start DFT from (105 atoms): 90 s on 4 vCPUs (Intel Xeon).", "r²SCAN+SOC single point with band energies (3 atoms, 35 k-points, bands at 7 k-points): 5 s on 4 vCPUs (AMD EPYC).", "r²SCAN+SOC single point with band energies (3 atoms, 35 k-points, bands at 7 k-points): 11 s on 4 vCPUs (AMD EPYC).", "r²SCAN+SOC single point with band energies (105 atoms, 1 k-point, bands at 2 k-points): 18 min on 16 vCPUs (AMD EPYC).", "HSE06 single point with unfolded bands (105 atoms, 1 k-point, bands at 7 k-points): 38 min on 16 vCPUs (AMD EPYC).", "Together these used 24 vCPU-hours.", "Its runs, timed or not, include those on its pure end members."]}}